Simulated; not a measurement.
{"formula": "Ti6FeTe2", "space_group": "P-62m", "property": "electric field gradients and quadrupole couplings", "method": {"name": "r²SCAN", "program": "dft", "known_error": "In our tests on 74 crystals, none a known magnet or with a U, 83 quadrupole couplings lay typically 10% from the measured ones, but small ones can be far off, and in four salts with nearly degenerate d orbitals Fe's Mössbauer splittings were mostly 1.6 to 3 times too large."}, "notes": ["The gradients are for atoms at rest. Vzz is the tensor's principal value of largest size. A coupling is the size of eQVzz/h, for the isotope's tabulated quadrupole moment Q (Stone, IAEA, INDC(NDS)-0833, 2021). A site's number counts its element's sites in the structure's order.", "Spin–orbit coupling is left out, which can move the gradients at and beside Te. In our tests it moved some heavy elements' by next to nothing, and Bi's in Bi₂Se₃ by over half.", "The gradients are those of the magnetic state, whose order, uneven filling of the orbitals or slight distortion can give a site a gradient or an asymmetry that the structure's symmetry forbids. Where it makes a site's atoms differ, the largest is given. An NQR line leaves out the hyperfine field of that order, which would split it.", "The remaining notes are on the crystal's structure and ground state.", "r²SCAN can give a metal moments that are too large, or that the real one lacks, and can choose the wrong order."], "caution": "Some of these results are doubtful; see the notes after them.", "values": {"sites": {"Ti1": {"Vzz_1e21_V_per_m2": -4.21, "asymmetry": 0.84, "Vzz_axis": "at right angles to c (towards a neighbouring Fe)", "isotope": "49Ti", "quadrupole_coupling_size_MHz": 25.1, "highest_NQR_line_MHz": 4.99}, "Ti2": {"Vzz_1e21_V_per_m2": -2.36, "asymmetry": 0.77, "Vzz_axis": "along c", "isotope": "49Ti", "quadrupole_coupling_size_MHz": 14.1, "highest_NQR_line_MHz": 2.83}, "Fe": {"Vzz_1e21_V_per_m2": 7.42, "asymmetry": 0.0}, "Te": {"Vzz_1e21_V_per_m2": -5.99, "asymmetry": 0.0}}}, "structure": {"cell": {"a": 7.269, "c": 3.421}, "sites": [["Ti", "3f", 0.3958, 0, 0], ["Ti", "3g", 0.7594, 0, 0.5], ["Fe", "1a", 0, 0, 0], ["Te", "2d", "1/3", "2/3", 0.5]], "relaxed_in": "r²SCAN", "starting_structure": "a calculated one from the Alexandria database"}, "ground_state": {"method": "r²SCAN", "program": "dft", "energy_above_hull_meV_per_atom": 51, "magnetic_order": "ferrimagnetic"}, "notes_on_the_results": {"notes": ["At Fe and Te, a coarser mesh of k-points may change the gradient by up to a quarter, or by 0.04 × 10²¹ V/m² where it is small.", "Where the asymmetry is near 1, Vzz's sign and axis say little."]}, "run_times": {"this_property": ["r²SCAN single point with electric field gradients, 2 runs (9 atoms, spin-polarised): 59 s (1,539 k-points) and 96 s (3,456 k-points) on 16 vCPUs (AMD EPYC)."]}}